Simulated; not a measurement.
{"formula": "Ag2SbTeSe2", "space_group": "Cmc2_1", "property": "electric field gradients and quadrupole couplings", "method": {"name": "r²SCAN+rVV10", "program": "dft", "known_error": "In our tests on 74 crystals, 83 quadrupole couplings of various elements lay typically 10% from the measured ones, and within 25% four times in five, though small ones can be far off."}, "notes": ["The gradients are for atoms at rest. Vzz is the tensor's principal value of largest size. A coupling is the size of eQVzz/h, for the isotope's tabulated quadrupole moment Q (Stone, IAEA, INDC(NDS)-0833, 2021).", "Spin–orbit coupling is left out, which can move the gradients at and beside Sb and Te. In our tests it moved some heavy elements' by next to nothing, and Bi's in Bi₂Se₃ by over half."], "caution": "Some of these results are doubtful; see the notes after them.", "structure": {"cell": {"a": 12.616, "b": 8.203, "c": 6.902}, "sites": [["Ag", "8b", 0.1807, 0.1491, 0], ["Sb", "4a", 0, 0.3139, 0.4548], ["Te", "4a", 0, 0.2999, 0.8601], ["Se", "8b", 0.17, 0.1523, 0.3784]], "relaxed_in": "r²SCAN+rVV10", "starting_structure": "a calculated one from the Alexandria database"}, "values": {"sites": {"Ag": {"Vzz_1e21_V_per_m2": 5.65, "asymmetry": 0.33}, "Sb": {"Vzz_1e21_V_per_m2": -7.74, "asymmetry": 0.07, "Vzz_axis": "at 70° to its shortest bond (to Se)", "isotope": "121Sb", "quadrupole_coupling_size_MHz": 102, "highest_NQR_line_MHz": 30.4}, "Te": {"Vzz_1e21_V_per_m2": 39.0, "asymmetry": 0.96}, "Se": {"Vzz_1e21_V_per_m2": 28.6, "asymmetry": 0.17}}}, "ground_state": {"method": "r²SCAN+rVV10", "program": "dft", "energy_above_hull_meV_per_atom": 145, "magnetic_order": "none"}, "notes_on_the_results": {"notes": ["Among the atoms of Sb, Vzz lies along 2 different directions.", "By Löwdin's projections, Sb's p orbital along the axis of Vzz holds 1.00 electrons, and the two across it 0.84 each on average. These counts move charge from anions to cations, so they compare only between sites with like neighbours, and to about 0.03 electron. In our tests an imbalance of under 0.2 electron followed the gradient poorly.", "At Ag, Te and Se, a coarser mesh of k-points may change the gradient by up to a quarter, or by 0.04 × 10²¹ V/m² where it is small.", "Where the asymmetry is near 1, Vzz's sign and axis say little."]}, "run_times": {"this_property": ["r²SCAN+rVV10 single point with electric field gradients, 2 runs (12 atoms): 23 s (240 k-points) and 42 s (576 k-points) on 16 vCPUs (AMD EPYC).", "r²SCAN+rVV10 single point (12 atoms, 240 k-points): 34 s on 16 vCPUs (AMD EPYC).", "Together these used 26 vCPU-minutes."]}}